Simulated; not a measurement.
{"material": "amorphous SiO₂/largely crystalline HfO₂ with an oxide layer of 50% Sr and 50% Ti", "family": "dipole layers between amorphous silica and largely crystalline hafnia", "design": {"dopant": "Sr", "codopant": "Ti", "share": 50}, "added_cations_1e14_per_cm2": {"Sr": 3.63, "Ti": 3.63}, "method": "Learned potentials made this structure. NEP89 quenched the two films, and PET-MAD relaxed them, and then, with every mass set to 25 u, melted the middle of the stack at 5000 K, held it at 3200 K for 4.5 ps, cooled it to 1400 K in 9 ps and then to 100 K, and relaxed it. r²SCAN at 500 eV (PAW, Γ point, dipole correction) then relaxed it for up to 12 steps, towards 0.12 eV/Å. Atoms tagged 0 stayed where the potentials put them, and those tagged 2 moved as one body. The undoped stacks' and crystalline oxides' values were calculated beforehand in the DFT code, with the same PAW files. A threshold shift is the vacuum step of a blank, which is the same stack with a layer of HfO₂, less this stack's.", "check_against_measurements": "This method missed its check: for six elements, differences between mean shifts were 0.32 V off, where 0.25 was allowed and predicting no change gives 0.44. That supports a large change's direction, and not its size. The other quantities are unchecked. Measured with Sr alone, in other stacks: the most negative of five caps of unknown dose (Kirsch et al., Applied Physics Letters, 2008), whose shifts were 0.25 to 0.6 V in size (Sivasubramani et al., VLSI Symposium 2007). Measured with Ti alone, in other stacks: about +0.25 V for 1 nm of its oxide (Maeng et al., Applied Physics Letters 96, 082905, 2010).", "limits": "There is no silicon channel, gate metal or fixed charge, and the layer was put at the interface by hand. The potentials have no explicit long-range electrostatics. PET-MAD's energies favour large dipoles more than r²SCAN's do, so it probably exaggerates differences between layers. The slab's free faces can set its gap. The melt's height is fixed by an assumed volume for each oxide, which the added thickness mostly repeats.", "note": "This is one small glass. Its step scatters from glass to glass by 0.6 to 1.2 V, depending on the layer, so only the mean of many is a prediction. A state's shares are as the DFT code divides it among the atoms, and another division would give other shares.", "zero_of_the_shifts": "The blank only adds HfO₂ to HfO₂, which should shift nothing, yet its vacuum step lies 0.26 ± 0.05 V from that of the stack with no layer, for an unknown cause. So the zero of these shifts is unsure by about that much, and those from the blank were mostly more negative than the measured ones.", "threshold_shift_of_all_cells_V": {"mean": -0.597, "standard_error": 0.075, "cells": 128, "mean_from_the_stack_with_no_layer": -0.332}, "r2SCAN": {"vacuum_step_hafnia_less_silica_eV": 0.024, "slab_gap_eV": 2.039, "highest_filled_state_shares": {"Si": 0.0, "O": 0.94, "Hf": 0.04, "Sr": 0.02, "Ti": 0.0}, "lowest_empty_state_shares": {"Si": 0.02, "O": 0.2, "Hf": 0.0, "Sr": 0.01, "Ti": 0.78}, "threshold_shift_V": -1.272, "largest_force_left_eV_per_angstrom": 0.067, "dopants": {"Sr": {"effective_coordination_number": 4.8, "oxygen_bond_angstrom": 2.495, "share_of_its_oxygens_on_Si": 0.5, "share_of_its_oxygens_on_Hf": 0.44}, "Ti": {"effective_coordination_number": 4.14, "oxygen_bond_angstrom": 1.856, "share_of_its_oxygens_on_Si": 0.41, "share_of_its_oxygens_on_Hf": 0.47}}, "Si_O_Si_bridges": 43, "oxygens_on_one_Si": 10, "O_O_bonds": 0}, "structure_from_the_learned_potentials": {"cell_angstrom": [10.5, 10.5, 29.0], "elements": "Si O O O O O O Si O Si O O Si O Si Si O O O O O O O Si O Si Si Si O Si O O Si O Si O O O Si Si O O O O O O Si Si O O O O O O Si Si O O O O O Si Si O O O O Si O Si O Si Hf O O Hf O O Hf Hf Hf O O Hf O O Hf O O O O O O Hf Hf O O Hf O O O O O O O O Hf O O Hf O O Hf Hf O O Hf O O O O O O Hf O Hf O O O Hf O O O Hf Hf Hf Hf O O O O O Hf Hf O Sr O O Ti O O O Ti Sr O O Sr Ti O Ti Sr O O O", "tags": "11101010101011101001100101010110001111101001011000011100110100110100000121111222111222112121221211121112111222122122121122212111121221212121222211111111111111111111", "positions_angstrom": [[4.661, 4.288, 12.802], [0.764, 1.853, 12.58], [1.583, 9.185, 18.17], [4.388, 4.452, 6.167], [3.236, 7.774, 16.482], [7.135, 4.186, 6.1], [9.262, 1.973, 14.298], [8.097, 5.47, 6.476], [4.817, 3.306, 11.479], [2.338, 1.19, 5.912], [6.139, 1.552, 9.891], [5.652, 2.505, 7.545], [6.052, 7.901, 9.601], [7.179, 6.759, 9.808], [8.576, 4.847, 11.823], [0.326, 8.301, 8.537], [8.377, 8.488, 11.836], [5.387, 7.601, 8.145], [7.51, 8.94, 7.078], [1.634, 8.401, 9.522], [3.07, 4.022, 16.115], [2.685, 3.723, 7.88], [7.8, 0.941, 7.669], [10.258, 2.84, 13.486], [9.202, 10.196, 5.523], [4.722, 1.897, 10.68], [0.176, 9.542, 5.854], [2.313, 4.303, 14.68], [9.549, 5.746, 5.775], [5.349, 10.322, 12.826], [9.46, 6.017, 11.094], [5.148, 8.707, 5.883], [6.307, 1.23, 8.316], [0.181, 9.492, 7.468], [1.635, 8.656, 11.123], [4.472, 5.919, 12.44], [9.552, 8.219, 9.526], [4.798, 7.654, 10.54], [7.329, 5.248, 9.211], [5.132, 10.328, 6.139], [8.044, 5.514, 13.178], [1.743, 5.409, 5.939], [5.978, 4.854, 8.381], [0.784, 3.793, 14.377], [0.517, 6.892, 7.746], [3.524, 1.964, 9.597], [4.342, 7.497, 12.064], [0.481, 6.482, 6.172], [0.49, 7.967, 5.387], [2.345, 2.781, 5.454], [3.814, 0.568, 5.594], [6.799, 9.333, 9.965], [2.322, 5.919, 14.686], [9.599, 3.662, 12.22], [2.765, 4.144, 6.309], [6.256, 7.944, 6.814], [7.636, 4.357, 10.55], [5.124, 8.674, 12.887], [8.501, 5.274, 8.051], [1.454, 10.269, 11.261], [6.557, 0.323, 5.476], [7.849, 10.387, 6.407], [7.794, 9.877, 11.16], [0.358, 7.938, 11.817], [1.267, 0.123, 5.282], [0.957, 2.208, 9.623], [5.297, 0.058, 7.765], [2.272, 2.344, 8.625], [1.971, 1.234, 7.495], [5.749, 4.013, 6.991], [7.004, 6.656, 6.196], [9.474, 7.605, 11.028], [9.831, 2.239, 23.283], [1.748, 0.513, 20.011], [7.009, 4.011, 19.996], [0.321, 5.749, 19.507], [9.637, 0.393, 19.612], [3.434, 3.988, 23.709], [1.991, 7.486, 22.188], [4.582, 5.736, 23.276], [2.94, 3.98, 18.366], [6.992, 7.421, 20.166], [0.543, 9.323, 14.504], [9.83, 5.738, 23.291], [5.831, 5.737, 21.691], [5.873, 0.486, 23.657], [0.217, 2.253, 19.53], [1.721, 3.999, 20.044], [8.682, 7.489, 23.718], [7.47, 9.024, 18.129], [8.685, 0.495, 23.717], [2.205, 0.238, 16.259], [8.683, 3.987, 23.713], [4.58, 9.233, 23.281], [0.268, 9.259, 19.701], [0.581, 9.231, 21.706], [6.845, 2.439, 17.996], [8.261, 4.044, 18.185], [9.641, 5.501, 17.782], [0.624, 3.99, 23.656], [10.402, 7.76, 16.606], [4.467, 4.082, 19.731], [9.682, 4.033, 19.804], [3.109, 9.235, 21.894], [9.726, 7.581, 19.336], [7.23, 0.547, 16.192], [3.007, 7.603, 18.496], [8.361, 2.239, 21.894], [0.625, 0.488, 23.656], [7.247, 7.488, 22.184], [9.358, 2.329, 17.964], [3.433, 7.486, 23.708], [9.832, 9.237, 23.293], [5.734, 5.79, 19.531], [8.36, 9.24, 21.907], [3.105, 5.736, 21.892], [8.127, 0.624, 17.877], [0.588, 2.237, 21.7], [4.182, 2.039, 18.226], [4.211, 9.651, 18.605], [0.579, 5.741, 21.704], [3.112, 2.235, 21.899], [5.874, 3.993, 23.656], [5.678, 2.401, 19.576], [3.434, 0.484, 23.712], [5.965, 9.072, 19.533], [4.302, 5.723, 17.821], [7.119, 5.878, 18.09], [1.698, 7.516, 20.116], [7.248, 0.489, 22.189], [4.564, 7.449, 19.729], [8.359, 5.739, 21.903], [5.873, 7.483, 23.652], [8.592, 7.285, 17.506], [7.244, 3.989, 22.184], [2.768, 0.546, 18.139], [4.58, 2.236, 23.288], [1.635, 2.361, 18.1], [5.834, 2.243, 21.706], [5.384, 6.241, 15.242], [0.624, 7.488, 23.666], [5.834, 9.232, 21.699], [1.996, 3.986, 22.183], [1.997, 0.485, 22.185], [9.068, 0.368, 10.855], [8.612, 10.26, 14.538], [5.868, 4.071, 13.815], [6.936, 0.02, 12.396], [0.695, 9.423, 16.321], [8.104, 6.916, 15.531], [6.686, 0.517, 19.878], [2.815, 8.08, 12.044], [0.296, 1.153, 10.968], [5.813, 2.328, 15.682], [1.867, 5.792, 18.204], [4.467, 0.577, 11.628], [10.48, 6.818, 14.431], [3.811, 6.157, 16.025], [9.752, 10.316, 16.854], [7.074, 5.465, 14.887], [2.395, 0.344, 13.884], [4.896, 0.521, 14.158], [3.254, 3.722, 13.473], [7.567, 4.223, 16.041]]}, "structure_after_r2SCAN": {"cell_angstrom": [10.5, 10.5, 29.0], "elements": "Si O O O O O O Si O Si O O Si O Si Si O O O O O O O Si O Si Si Si O Si O O Si O Si O O O Si Si O O O O O O Si Si O O O O O O Si Si O O O O O Si Si O O O O Si O Si O Si Hf O O Hf O O Hf Hf Hf O O Hf O O Hf O O O O O O Hf Hf O O Hf O O O O O O O O Hf O O Hf O O Hf Hf O O Hf O O O O O O Hf O Hf O O O Hf O O O Hf Hf Hf Hf O O O O O Hf Hf O Sr O O Ti O O O Ti Sr O O Sr Ti O Ti Sr O O O", "tags": "11101010101011101001100101010110001111101001011000011100110100110100000121111222111222112121221211121112111222122122121122212111121221212121222211111111111111111111", "positions_angstrom": [[4.523, 4.342, 12.718], [0.671, 1.84, 12.599], [1.263, 9.373, 18.062], [4.388, 4.452, 6.167], [2.935, 7.94, 16.338], [7.135, 4.186, 6.1], [9.07, 2.087, 14.214], [8.097, 5.47, 6.476], [4.726, 3.315, 11.434], [2.338, 1.19, 5.912], [6.14, 1.579, 9.884], [5.652, 2.505, 7.545], [6.033, 7.934, 9.597], [7.155, 6.785, 9.796], [8.537, 4.863, 11.802], [0.326, 8.301, 8.537], [8.322, 8.506, 11.8], [5.387, 7.601, 8.145], [7.51, 8.94, 7.078], [1.63, 8.419, 9.509], [2.865, 4.164, 16.005], [2.685, 3.723, 7.88], [7.8, 0.941, 7.669], [10.139, 2.88, 13.429], [9.202, 10.196, 5.523], [4.701, 1.9, 10.649], [0.176, 9.542, 5.854], [2.141, 4.421, 14.559], [9.549, 5.746, 5.775], [5.266, 10.345, 12.787], [9.419, 6.044, 11.085], [5.148, 8.707, 5.883], [6.307, 1.23, 8.316], [0.181, 9.492, 7.468], [1.584, 8.711, 11.102], [4.358, 5.956, 12.316], [9.535, 8.222, 9.496], [4.761, 7.738, 10.517], [7.317, 5.272, 9.207], [5.132, 10.328, 6.139], [8.002, 5.505, 13.163], [1.743, 5.409, 5.939], [5.978, 4.854, 8.381], [0.625, 3.879, 14.292], [0.517, 6.892, 7.746], [3.533, 1.936, 9.542], [4.283, 7.55, 12.032], [0.481, 6.482, 6.172], [0.49, 7.967, 5.387], [2.345, 2.781, 5.454], [3.814, 0.568, 5.594], [6.786, 9.37, 9.921], [2.114, 6.036, 14.535], [9.563, 3.65, 12.09], [2.765, 4.144, 6.309], [6.256, 7.944, 6.814], [7.583, 4.385, 10.538], [5.085, 8.695, 12.877], [8.501, 5.274, 8.051], [1.386, 10.323, 11.213], [6.557, 0.323, 5.476], [7.849, 10.387, 6.407], [7.751, 9.906, 11.142], [0.314, 7.984, 11.785], [1.267, 0.123, 5.282], [0.959, 2.253, 9.622], [5.297, 0.058, 7.765], [2.272, 2.344, 8.625], [1.971, 1.234, 7.495], [5.749, 4.013, 6.991], [7.004, 6.656, 6.196], [9.433, 7.629, 11.007], [9.455, 2.437, 23.172], [1.401, 0.702, 19.896], [6.653, 4.208, 19.894], [-0.005, 5.939, 19.394], [9.295, 0.577, 19.518], [3.057, 4.186, 23.598], [1.615, 7.685, 22.076], [4.206, 5.934, 23.164], [2.614, 4.16, 18.26], [6.634, 7.616, 20.042], [0.268, 9.423, 14.433], [9.453, 5.936, 23.18], [5.455, 5.935, 21.579], [5.497, 0.684, 23.546], [-0.111, 2.444, 19.425], [1.372, 4.198, 19.919], [8.306, 7.688, 23.607], [7.133, 9.224, 18.025], [8.309, 0.693, 23.606], [1.907, 0.406, 16.156], [8.306, 4.185, 23.602], [4.204, 9.432, 23.17], [-0.076, 9.447, 19.596], [0.205, 9.43, 21.595], [6.518, 2.631, 17.907], [7.943, 4.228, 18.118], [9.311, 5.696, 17.688], [0.248, 4.188, 23.544], [10.055, 7.966, 16.562], [4.118, 4.274, 19.62], [9.344, 4.226, 19.712], [2.733, 9.433, 21.782], [9.373, 7.774, 19.244], [6.942, 0.74, 16.108], [2.67, 7.793, 18.368], [7.984, 2.438, 21.782], [0.249, 0.686, 23.545], [6.87, 7.687, 22.073], [9.035, 2.517, 17.878], [3.057, 7.684, 23.597], [9.456, 9.436, 23.182], [5.389, 5.984, 19.429], [7.984, 9.439, 21.795], [2.729, 5.935, 21.781], [7.787, 0.828, 17.814], [0.212, 2.436, 21.589], [3.856, 2.217, 18.123], [3.88, 9.837, 18.469], [0.203, 5.939, 21.593], [2.736, 2.434, 21.788], [5.498, 4.191, 23.545], [5.337, 2.598, 19.477], [3.058, 0.683, 23.601], [5.611, 9.267, 19.427], [3.99, 5.913, 17.712], [6.782, 6.06, 17.989], [1.354, 7.702, 19.986], [6.871, 0.688, 22.078], [4.207, 7.642, 19.609], [7.982, 5.938, 21.792], [5.497, 7.681, 23.541], [8.232, 7.47, 17.446], [6.868, 4.188, 22.073], [2.436, 0.735, 18.037], [4.204, 2.435, 23.177], [1.309, 2.55, 17.986], [5.458, 2.441, 21.594], [5.139, 6.366, 15.118], [0.247, 7.687, 23.554], [5.458, 9.431, 21.588], [1.619, 4.184, 22.072], [1.62, 0.684, 22.074], [9.018, 0.4, 10.834], [8.352, 10.412, 14.509], [5.716, 4.158, 13.744], [6.86, 0.042, 12.358], [0.366, 9.604, 16.252], [7.821, 7.055, 15.441], [6.336, 0.711, 19.767], [2.775, 8.181, 12.028], [0.232, 1.211, 10.959], [5.476, 2.472, 15.636], [1.54, 5.976, 18.064], [4.428, 0.557, 11.545], [10.221, 6.911, 14.465], [3.566, 6.328, 15.917], [9.45, 10.526, 16.785], [6.858, 5.576, 14.806], [2.27, 0.242, 13.853], [4.76, 0.565, 14.085], [3.098, 3.824, 13.368], [7.299, 4.367, 15.982]]}, "run_times": ["melt and quench of 2 cells with the learned potential PET-MAD, 64 runs (164 atoms): 2,207 to 5,026 s each on 4 vCPUs (AMD EPYC, Intel Xeon).", "r²SCAN relaxation, 128 runs (164 atoms): 118 to 1,129 s each on 16 vCPUs (AMD EPYC, Intel Xeon).", "HSE06 single point, 4 runs (164 atoms): 443 to 894 s each on 16 vCPUs (AMD EPYC, Intel Xeon)."]}